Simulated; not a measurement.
{"formula": "Au2InSnBi", "space_group": "C2/m", "property": "Bader charges", "method": {"name": "r²SCAN+rVV10, with Bader's analysis of the density", "program": "our DFT code", "known_error": "In our tests on over 100 crystals, our DFT code's and VASP's mean charges of an element differed by 0.01 e in the median, and by about 0.3 e at most, in perchlorates, where our DFT code's match a calculation with all the electrons."}, "notes": ["Sites are numbered by element in the order of the structure's list, and are given only where an element's atoms differ by 0.05 e or more.", "A Bader charge is not an oxidation state: in a salt it's usually smaller, and in an alloy it also counts how the atoms share the space.", "Our own script averages the atoms' charges, and gives any maximum of the density on a bond between two like atoms of a non-metal or metalloid to those atoms.", "Electrons between the atoms, as in an electride, count as an atom's unless the density has a maximum there.", "The values leave out spin–orbit coupling."], "structure": {"cell": {"a": 13.769, "b": 4.435, "c": 10.366, "beta": 128.35}, "sites": [["Au", "4i", 0.0915, 0, 0.2917], ["Au", "4i", 0.2193, 0, 0.8693], ["In", "4i", 0.1273, 0, 0.0477], ["Sn", "4i", 0.2594, 0, 0.6395], ["Bi", "4i", 0.4637, 0, 0.3211]], "relaxed_in": "r²SCAN+rVV10", "starting_structure": "a calculated one from the Alexandria database"}, "values": {"mean_charges_e": {"Au": -0.81, "In": 0.66, "Sn": 0.63, "Bi": 0.34}, "charges_of_unlike_sites_e": {"Au1": -0.89, "Au2": -0.73}, "mean_basin_volumes_Å3": {"Au": 25.1, "In": 20.9, "Sn": 23.7, "Bi": 29.2}}, "ground_state": {"method": "r²SCAN+rVV10", "program": "our DFT code", "energy_above_hull_meV_per_atom": 76, "magnetic_order": "none"}, "run_times": {"this_property": ["Our DFT code, r²SCAN+rVV10 single point with Bader charges (10 atoms, 384 k-points): 20 s on 16 vCPUs (AMD EPYC)."]}}